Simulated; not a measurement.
{"formula": "Cu2MnSnS4", "space_group": "I-42m", "property": "band gap and magnetic moments under pressure", "method": {"name": "r²SCAN, from cells of slightly less and more volume with the shape and atoms relaxed, at 0 K", "program": "dft", "known_error": "In our tests of r²SCAN on nine mostly stiff crystals without moments, the gap's dE/d ln V was on average 1.0 eV from the measured one and its dE/dP 7 meV per GPa, though a soft crystal's error per GPa can be many times that, and those tests say nothing of a magnet's slopes."}, "notes": ["The slopes leave out spin–orbit coupling, which can change them.", "The remaining notes are on the crystal's structure and ground state.", "r²SCAN can choose the wrong magnetic order, or give one to a crystal that really has none."], "caution": "The crystal's structure or ground state is in some doubt; see the notes after the results.", "values": {"gap_slope_with_pressure_meV_per_GPa": 27.3, "gap_slope_with_log_volume_eV": -1.98, "least_direct_gap_slope_with_log_volume_eV": -1.98, "log_moment_slope_with_log_volume": 0.09, "hydrostatic_bulk_modulus_GPa": 72.5}, "structure": {"cell": {"a": 5.484, "c": 10.808}, "sites": [["Cu", "4d", 0, 0.5, 0.25], ["Mn", "2a", 0, 0, 0], ["Sn", "2b", 0, 0, 0.5], ["S", "8i", 0.2481, 0.2481, 0.1349]], "relaxed_in": "r²SCAN", "starting_structure": "a calculated one from the Materials Project"}, "ground_state": {"method": "r²SCAN", "program": "dft", "energy_above_hull_meV_per_atom": 7, "band_gap_eV": 0.51, "band_gap_with_spin_orbit_eV": 0.51, "magnetic_order": "antiferromagnetic"}, "notes_on_the_results": {"notes": ["With 2% less and more volume (steps of 0.02 in ln V), and the shape and atoms relaxed, in the same magnetic order, the pressure changes by +1.52 and −1.38 GPa, which is a bulk modulus of 72.5 GPa. Each 1% of volume changes a by 0.32% and c by 0.35%.", "The r²SCAN gap changes by +39 meV when squeezed and by −40 meV when stretched, so dE/d ln V is −1.98 eV and dE/dP is 27.3 meV per GPa.", "The gap stays direct, so the least direct gap has nearly the same slope.", "The integral of the spin density's size, which is 0.61 μB per atom, changes by −0.20% when squeezed and by +0.18% when stretched, so d ln m/d ln V is 0.09.", "The remaining notes are on the crystal's structure and ground state.", "Without a U, the gap in r²SCAN of a compound with moments on an open d shell can be several times too narrow."]}, "run_times": {"this_property": ["r²SCAN relaxation in a fixed cell, 7 runs (16 atoms, 120 k-points, spin-polarised): from 62 s (1 step) to 4.6 min (5 steps) on 16 vCPUs, summing to 14 min.", "r²SCAN single point with band energies, 3 runs (16 atoms, 120 k-points, spin-polarised): from 45 s (bands at 50 k-points) to 84 s (bands at 40 k-points) on 16 vCPUs, summing to 3.0 min.", "Together these used 4.5 vCPU-hours."]}}